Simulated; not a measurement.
{"formula": "Sn4(C2O4)(PO4)2", "space_group": "P2_1/c", "property": "a calculation that gave no result", "of": {"calculation": "a core-hole calculation", "settings": {"element": "C", "functional": "hse06"}}, "method": {"name": "a core-hole calculation in HSE06, for the crystal as relaxed in r²SCAN", "program": "dft"}, "notes": ["The remaining notes are on the crystal's structure and ground state.", "The gap in r²SCAN is typically 20 to 30% too narrow, by our tests."], "structure": {"cell": {"a": 4.753, "b": 5.899, "c": 22.227, "beta": 96.16}, "sites": [["Sn", "4e", 0.2309, 0.128, 0.0682], ["Sn", "4e", 0.2512, 0.6589, 0.183], ["C", "4e", 0.4382, 0.5858, 0.0213], ["P", "4e", 0.2242, 0.7322, 0.8268], ["O", "4e", 0.0904, 0.1841, 0.6627], ["O", "4e", 0.2415, 0.5928, 0.2764], ["O", "4e", 0.2663, 0.5121, 0.0558], ["O", "4e", 0.348, 0.5018, 0.8109], ["O", "4e", 0.3648, 0.6692, 0.3867], ["O", "4e", 0.4828, 0.2132, 0.982]], "relaxed_in": "r²SCAN", "starting_structure": "a calculated one from the Materials Project"}, "ground_state": {"method": "r²SCAN", "program": "dft", "energy_above_hull_meV_per_atom": 112, "magnetic_order": "none"}, "notes_on_the_results": {"notes": ["The DFT code gave no binding energy, since with the hole the supercell's moments or occupations changed by more than it allows for a hole."]}, "run_times": {"this_calculation": ["HSE06 single point (40 atoms, 12 k-points): 39 s on 16 vCPUs (AMD EPYC).", "r²SCAN DFPT permittivity and Born charges with their ground state (40 atoms, 30 k-points, further k-points of its own for the field's response): 56 s on 16 vCPUs (AMD EPYC).", "pydefect, image-charge correction: 2 s on 4 vCPUs (AMD EPYC).", "HSE06 ΔSCF core-level binding energy from a ground state and a spin-polarised core-hole run, with its final state rejected (160 atoms, 3 k-points): 1.9 h on 32 vCPUs (AMD EPYC).", "Together these used 61 vCPU-hours."]}}